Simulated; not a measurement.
{"formula": "TiSn2O4", "space_group": "P4_2/mbc", "property": "Raman spectrum", "method": {"name": "harmonic modes at Γ, from force constants, Born charges and Raman tensors by perturbation theory in r²SCAN, with Placzek's formula for a powder's areas at 532 nm and 300 K, off resonance", "program": "The DFT code, with our own scripts for the modes, their symmetries and their areas", "known_error": "In our tests on 40 insulators, half of 110 measured Raman lines were met within 1.4%, and nine in ten within 7%; the line of largest area was the one that is measured strongest in 8 of 10 crystals (whose spectra we took from memory), and no efficiency was set against a measured one."}, "notes": ["Strongest means of largest area. Widths aren't calculated, and a narrow line may stand taller.", "Only a few kinds of bond are examined in naming a mode's motion, so it may also stretch others.", "The values leave out spin–orbit coupling.", "The remaining notes are on the crystal's structure and ground state.", "The gap in r²SCAN is typically 20 to 30% too narrow, by our tests."], "caution": "Some of these results are doubtful; see the notes after them.", "structure": {"cell": {"a": 8.535, "c": 5.922}, "sites": [["Ti", "4d", 0, 0.5, 0.25], ["Sn", "8h", 0.148, 0.1633, 0], ["O", "8g", 0.3366, 0.8366, 0.25], ["O", "8h", 0.0979, 0.6191, 0]], "relaxed_in": "r²SCAN", "starting_structure": "a calculated one from the Materials Project"}, "values": {"lines_allowed_by_symmetry": 26, "strongest_line_cm-1": 652, "strongest_line_percent_of_area": 39, "strongest_line_efficiency_1e-9_per_cm_per_sr": 2400, "total_efficiency_1e-9_per_cm_per_sr": 6100, "lines": [{"frequency_cm-1": 46, "symmetry": "Eg", "area_percent_of_strongest": null, "kinetic_energy_and_motion": "Sn 84%"}, {"frequency_cm-1": 76, "symmetry": "B1g", "area_percent_of_strongest": "<1", "kinetic_energy_and_motion": "Sn 81%, O 19%"}, {"frequency_cm-1": 101, "symmetry": "Eg", "area_percent_of_strongest": 5, "kinetic_energy_and_motion": "Ti 70%, Sn 29%"}, {"frequency_cm-1": 105, "symmetry": "B1g", "area_percent_of_strongest": "<1", "kinetic_energy_and_motion": "Sn 99%"}, {"frequency_cm-1": 115, "symmetry": "A1g", "area_percent_of_strongest": 1, "kinetic_energy_and_motion": "Sn 99%"}, {"frequency_cm-1": 123, "symmetry": "Eg", "area_percent_of_strongest": 48, "kinetic_energy_and_motion": "Sn 52%, Ti 42%"}, {"frequency_cm-1": 128, "symmetry": "B2g", "area_percent_of_strongest": "<1", "kinetic_energy_and_motion": "Sn 93%"}, {"frequency_cm-1": 160, "symmetry": "Eg", "area_percent_of_strongest": 11, "kinetic_energy_and_motion": "O 88%"}, {"frequency_cm-1": 180, "symmetry": "A1g", "area_percent_of_strongest": 15, "kinetic_energy_and_motion": "Sn 94%"}, {"frequency_cm-1": 186, "symmetry": "B2g", "area_percent_of_strongest": 1, "kinetic_energy_and_motion": "Sn 97%"}, {"frequency_cm-1": 245, "symmetry": "B1g", "area_percent_of_strongest": "<1", "kinetic_energy_and_motion": "O 83%"}, {"frequency_cm-1": 287, "symmetry": "A1g", "area_percent_of_strongest": 2, "kinetic_energy_and_motion": "O 94%"}, {"frequency_cm-1": 295, "symmetry": "Eg", "area_percent_of_strongest": 8, "kinetic_energy_and_motion": "Ti 80%, Sn 18%"}, {"frequency_cm-1": 343, "symmetry": "B1g", "area_percent_of_strongest": 19, "kinetic_energy_and_motion": "O 100%"}, {"frequency_cm-1": 345, "symmetry": "B2g", "area_percent_of_strongest": 4, "kinetic_energy_and_motion": "O 93%"}, {"frequency_cm-1": 368, "symmetry": "Eg", "area_percent_of_strongest": 6, "kinetic_energy_and_motion": "O 98%; stretches Ti–O"}, {"frequency_cm-1": 385, "symmetry": "Eg", "area_percent_of_strongest": 11, "kinetic_energy_and_motion": "O 97%; stretches Ti–O"}, {"frequency_cm-1": 406, "symmetry": "Eg", "area_percent_of_strongest": 3, "kinetic_energy_and_motion": "O 98%; stretches Ti–O"}, {"frequency_cm-1": 449, "symmetry": "B1g", "area_percent_of_strongest": "<1", "kinetic_energy_and_motion": "Ti 78%, O 20%"}, {"frequency_cm-1": 474, "symmetry": "A1g", "area_percent_of_strongest": 15, "kinetic_energy_and_motion": "O 99%; stretches Ti–O and Sn–O"}, {"frequency_cm-1": 515, "symmetry": "B1g", "area_percent_of_strongest": 1, "kinetic_energy_and_motion": "O 91%; stretches Ti–O and Sn–O"}, {"frequency_cm-1": 518, "symmetry": "Eg", "area_percent_of_strongest": "<1", "kinetic_energy_and_motion": "O 96%; stretches Sn–O"}, {"frequency_cm-1": 538, "symmetry": "B2g", "area_percent_of_strongest": "<1", "kinetic_energy_and_motion": "O 99%; stretches Ti–O and Sn–O"}, {"frequency_cm-1": 601, "symmetry": "B1g", "area_percent_of_strongest": "<1", "kinetic_energy_and_motion": "O 86%; stretches Sn–O"}, {"frequency_cm-1": 652, "symmetry": "A1g", "area_percent_of_strongest": 100, "kinetic_energy_and_motion": "O 99%; stretches Ti–O and Sn–O"}, {"frequency_cm-1": 653, "symmetry": "B2g", "area_percent_of_strongest": "<1", "kinetic_energy_and_motion": "O 98%; stretches Ti–O and Sn–O"}], "optical_modes_by_where_symmetry_allows_them": {"Raman": "5A1g + 7B1g + 5B2g + 9Eg", "infrared": "4A2u + 12Eu", "neither Raman nor infrared": "3A1u + 7A2g + 5B1u + 3B2u"}, "mean_electronic_permittivity": 6.48}, "ground_state": {"method": "r²SCAN", "program": "dft", "energy_above_hull_meV_per_atom": 23, "magnetic_order": "none"}, "notes_on_the_results": {"notes": ["Its lines under 50 cm⁻¹ aren't counted among the strongest, in the shares or in the efficiencies. They lie close to the laser's own line, and their areas go nearly as the inverse square of an unsure frequency. As calculated, and in percent of the strongest line above 50 cm⁻¹, the area is 9 at 46 cm⁻¹.", "In the vibration at 652 cm⁻¹, with the largest move of an atom taken as 0.1 Å, the first-order changes of length include +0.07 to +0.08 Å for Ti–O (1.97 to 1.98 Å long) and −0.09 to −0.04 Å for Sn–O (2.10 to 2.20 Å long, and changing most at 2.20).", "With a least direct gap of only 1.28 eV in r²SCAN, the Raman strengths are rough, and in our test a gap of 1.2 eV gave ZnO the wrong strongest line. They grow fast as a gap narrows, so any error in the gap shows in them, and a laser of 2.33 eV that is near the real gap, or above it, gives other strengths, by resonance.", "In its harmonic spectrum, by frozen waves, a mode at Γ or on the zone's boundary is too soft, beside the calculation's noise, to be sure of its frequency or that it's real."]}, "run_times": {"this_property": ["r²SCAN DFPT Γ-point phonons, permittivity and Born charges with their ground state (28 atoms, 54 k-points, further k-points of its own for the field's response): 3.7 min on 16 vCPUs (AMD EPYC).", "r²SCAN DFPT Γ-point phonons with their ground state (28 atoms, 192 k-points): 12 min on 16 vCPUs (Intel Xeon).", "r²SCAN DFPT Raman tensors and χ⁽²⁾ with their ground state (28 atoms, 36 k-points, 175-point k-mesh for the density and further k-points of its own for the field's response): 4.2 min on 16 vCPUs (AMD EPYC).", "Together these used 5.2 vCPU-hours."]}}